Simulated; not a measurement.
{"formula": "RbKAl2Cl8", "space_group": "R-3", "property": "band gap", "method": {"name": "HSE06, without phonons or spin–orbit coupling, but for the values that name the coupling", "program": "dft"}, "structure": {"cell": {"a": 6.62, "c": 27.223}, "sites": [["Rb", "3a", 0, 0, 0], ["K", "3b", 0, 0, 0.5], ["Al", "6c", 0, 0, 0.2575], ["Cl", "6c", 0, 0, 0.3361], ["Cl", "18f", 0.0021, 0.395, 0.4353]], "relaxed_in": "r²SCAN+rVV10", "starting_structure": "a calculated one from the Alexandria database"}, "values": {"band_gap_eV": 6.93, "gap_type": "direct", "valence_top_at": "Γ", "conduction_bottom_at": "Γ", "least_direct_gap_eV": 6.93, "band_gap_with_spin_orbit_eV": 6.91}, "ground_state": {"method": "r²SCAN+rVV10", "program": "dft", "energy_above_hull_meV_per_atom": 7, "band_gap_eV": 6.17, "magnetic_order": "none"}, "notes_on_the_results": {"notes": ["The gap with spin–orbit coupling is HSE06's, less the 0.02 eV that the coupling takes from the gap in r²SCAN on this structure."], "on_the_method": {"known_error": "In our tests on 19 halides to which it gave over 6 eV, HSE06 was 2 eV narrower than the measured gap on average."}}, "run_times": {"this_property": ["HSE06 single point with band energies (12 atoms, 25 k-points, bands at 3 k-points): 18 s on 16 vCPUs (Intel Xeon).", "r²SCAN single point (12 atoms, 32 k-points): 10 s on 4 vCPUs (Intel Xeon).", "r²SCAN single point (12 atoms, 196 k-points): 12 s on 16 vCPUs (Intel Xeon).", "r²SCAN single point with band energies (12 atoms, 32 k-points, bands at 50 k-points): 7 s on 16 vCPUs (Intel Xeon).", "r²SCAN single point with band energies (12 atoms, 32 k-points, bands at 25 k-points): 19 s on 4 vCPUs (Intel Xeon).", "r²SCAN+SOC single point with band energies (12 atoms, 32 k-points, with a search for the band edges over many further k-points): 16 s on 16 vCPUs (Intel Xeon).", "Together these used 16 vCPU-minutes.", "Of these, the runs added for a study of the band edges with spin–orbit coupling (methods run: r²SCAN, r²SCAN+SOC) used 11 vCPU-minutes.", "A calculation may also rest on runs that weren't added for it."]}}